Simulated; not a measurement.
{"formula": "PtCrSnO6", "space_group": "P4_2nm", "property": "Bader charges", "method": {"name": "r²SCAN, with Bader's analysis of the density", "program": "our DFT code", "known_error": "In our tests on over 100 crystals, our DFT code's and VASP's mean charges of an element differed by 0.01 e in the median, and by about 0.3 e at most, in perchlorates, where our DFT code's match a calculation with all the electrons."}, "notes": ["A Bader charge is not an oxidation state: in a salt it's usually smaller, and in an alloy it also counts how the atoms share the space.", "Our own script averages the atoms' charges, and gives any maximum of the density on a bond between two like atoms of a non-metal or metalloid to those atoms.", "The values leave out spin–orbit coupling.", "The remaining notes are on the crystal's structure and ground state.", "r²SCAN can choose the wrong magnetic order, or give one to a crystal that really has none."], "caution": "The crystal's structure or ground state is in some doubt; see the notes after the results.", "structure": {"cell": {"a": 4.569, "c": 9.321}, "sites": [["Pt", "2a", 0, 0, 0], ["Cr", "2a", 0, 0, 0.3354], ["Sn", "2a", 0, 0, 0.6662], ["O", "4c", 0.185, 0.185, 0.1726], ["O", "4c", 0.2026, 0.2026, 0.8363], ["O", "4c", 0.1931, 0.1931, 0.4937]], "relaxed_in": "r²SCAN", "starting_structure": "a calculated one from the Alexandria database"}, "values": {"mean_charges_e": {"Pt": 1.76, "Cr": 2.07, "Sn": 2.62, "O": -1.07}, "mean_basin_volumes_Å3": {"Pt": 12.2, "Cr": 7.1, "Sn": 9.7, "O": 11.4}}, "ground_state": {"method": "r²SCAN", "program": "our DFT code", "energy_above_hull_meV_per_atom": 46, "magnetic_order": "ferromagnetic"}, "notes_on_the_results": {"notes": ["The remaining notes are on the crystal's structure and ground state.", "Without a U, the gap in r²SCAN of a compound with moments on an open d shell can be several times too narrow."]}, "run_times": {"this_property": ["Our DFT code, r²SCAN single point with Bader charges (18 atoms, 200 k-points, spin-polarised): 88 s on 4 vCPUs (AMD EPYC)."]}}